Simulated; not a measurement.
{"formula": "Ba2GaSbO", "space_group": "P2_1/m", "property": "Seebeck coefficient against doping and temperature", "of": {"carriers": "holes"}, "method": {"name": "Boltzmann equation at a constant relaxation time, on r²SCAN's bands with spin–orbit coupling and without rVV10", "program": "The DFT code and BoltzTraP2 26.3.1", "known_error": "In our tests on 18 doped crystals with gaps under 1 eV in r²SCAN, it missed 76 measured coefficients by 24 μV/K in the median, and nine in ten by under 100. Our checks add no k-points between the lines that a note describes, so a value can occasionally be off by several times what they show, above all where many bands cross near an edge, as in a supercell."}, "notes": ["The undoped values hang on the gap, and the coefficient above all on the assumption that electrons and holes have the same relaxation time. At 300 K they hold only for a perfect crystal, since a real one's defects can outnumber so few carriers.", "Each mass is that of one parabolic band with as many holes and the same conductivity or Seebeck coefficient. Those are of the holes alone, and count the undoped crystal's own among them.", "The values without an axis are for grains of all orientations side by side. In so low a symmetry the axes are the conductivity's principal ones, which are found anew at each doping and temperature.", "While one sign of carrier conducts, the coefficient depends on how the relaxation time changes with energy, and not on its length. The second set of values has scattering in proportion to the density of states, which in doped crystals missed measurements by more, nearly always falling short, and sometimes had the wrong sign.", "The highest power factor is sought among the dopings of 10¹⁷ to 10²¹ per cm³ that give the coefficient the carriers' own sign, and leave the Fermi level within 0.5 eV of the gap.", "Doping only moves the Fermi level in the static crystal's bands, which is crude at 10²¹ per cm³. Phonon drag and polarons are left out, and whether the crystal can be so doped or so heated isn't calculated."], "caution": "Some of these results are doubtful; see the notes after them.", "values": {"net_doping_per_cm3": [1e+18, 1e+19, 1e+20, 1e+21], "seebeck_coefficient_microvolt_per_K": {"300 K": [514, 318, 137, 26], "600 K": [null, 364, 209, 52], "900 K": [-80, 77, 239, 74]}, "seebeck_coefficient_with_scattering_by_density_of_states_microvolt_per_K": {"300 K": [463, 272, 93, 9], "600 K": [-288, 163, 163, 27], "900 K": [-209, -178, 149, 45]}, "seebeck_coefficient_by_axis_microvolt_per_K": {"best conducting": {"300 K": [506, 310, 129, 36], "600 K": [null, 352, 207, 69], "900 K": [-130, 23, 242, 95]}, "second": {"300 K": [512, 316, 135, 11], "600 K": [null, 378, 199, 27], "900 K": [-78, 137, 228, 44]}, "third": {"300 K": [562, 366, 179, 26], "600 K": [null, 370, 242, 47], "900 K": [null, 148, 252, 62]}}, "conductivity_over_relaxation_time_1e18_per_ohm_m_s": {"300 K": [0.051, 0.5, 4.6, 28], "600 K": [0.16, 0.43, 3.9, 26], "900 K": [0.9, 0.87, 3.4, 24]}, "conductivity_over_relaxation_time_by_axis_1e18_per_ohm_m_s": {"best conducting": {"300 K": [0.076, 0.75, 6.7, 40], "600 K": [0.26, 0.63, 5.5, 39], "900 K": [1.6, 1.4, 4.9, 38]}, "second": {"300 K": [0.062, 0.62, 5.6, 27], "600 K": [0.14, 0.5, 4.6, 25], "900 K": [0.78, 0.79, 3.8, 22]}, "third": {"300 K": [0.013, 0.13, 1.5, 16], "600 K": [0.076, 0.17, 1.6, 14], "900 K": [0.35, 0.41, 1.6, 12]}}, "undoped_seebeck_coefficient_microvolt_per_K": {"300 K": null, "600 K": -129, "900 K": -97}, "undoped_seebeck_coefficient_with_scattering_by_density_of_states_microvolt_per_K": {"300 K": -583, "600 K": -305, "900 K": -210}, "undoped_seebeck_coefficient_by_axis_microvolt_per_K": {"best conducting": {"300 K": -275, "600 K": -182, "900 K": -145}, "second": {"300 K": -352, "600 K": -158, "900 K": -99}, "third": {"300 K": null, "600 K": null, "900 K": null}}, "undoped_conductivity_over_relaxation_time_1e18_per_ohm_m_s": {"300 K": 0.0021, "600 K": 0.17, "900 K": 0.91}, "undoped_conductivity_over_relaxation_time_by_axis_1e18_per_ohm_m_s": {"best conducting": {"300 K": 0.0036, "600 K": 0.3, "900 K": 1.6}, "second": {"300 K": 0.0019, "600 K": 0.16, "900 K": 0.8}, "third": {"300 K": 0.00097, "600 K": 0.071, "900 K": 0.35}}, "undoped_carriers_of_each_sign_per_cm3": {"300 K": 1.3e+16, "600 K": 1.2e+18, "900 K": 8.2e+18}, "fermi_level_below_the_valence_band_top_eV": {"300 K": [-0.09, -0.03, 0.05, 0.25], "600 K": [-0.21, -0.12, 0.01, 0.24], "900 K": [-0.25, -0.21, -0.05, 0.23]}, "conductivity_mass_in_electron_masses": {"300 K": [0.56, 0.56, 0.61, 1.0], "600 K": [0.68, 0.68, 0.72, 1.1], "900 K": [0.81, 0.81, 0.84, 1.2]}, "seebeck_mass_in_electron_masses": {"300 K": [1.2, 1.2, 1.2, 0.86], "600 K": [null, 1.1, 1.1, 0.87], "900 K": [1.1, 1.1, 1.1, 0.85]}, "highest_power_factor_over_relaxation_time_1e10_W_per_m_K2_s": {"300 K": 8.7, "600 K": null, "900 K": 24}, "doping_at_that_power_factor_per_cm3": {"300 K": 8e+19, "600 K": null, "900 K": 3e+20}, "seebeck_coefficient_at_that_power_factor_microvolt_per_K": {"300 K": 153, "600 K": null, "900 K": 171}, "gap_of_these_bands_eV": 0.36}, "structure": {"cell": {"a": 6.807, "b": 4.539, "c": 9.98, "beta": 104.46}, "sites": [["Ba", "2e", 0.1864, 0.25, 0.4088], ["Ba", "2e", 0.7045, 0.25, 0.9135], ["Ga", "2e", 0.649, 0.25, 0.3235], ["Sb", "2e", 0.1736, 0.25, 0.7881], ["O", "2e", 0.3729, 0.25, 0.2205]], "relaxed_in": "r²SCAN+rVV10", "starting_structure": "a calculated one from the Alexandria database"}, "ground_state": {"method": "r²SCAN+rVV10", "program": "dft", "energy_above_hull_meV_per_atom": 60, "magnetic_order": "none"}, "notes_on_the_results": {"notes": ["The undoped crystal's own electrons and holes change the coefficient by 10 μV/K or more up to 10¹⁹ per cm³ at 600 K and up to 10²⁰ at 900 K, and the second set's often at heavier doping and lower temperature too. Those values, of which some even have their sign reversed, hang on the gap, and on giving electrons and holes the same relaxation time. r²SCAN usually makes a gap too narrow. HSE06 gives these bands a gap of 0.51 eV.", "The bands have a gap of 0.36 eV, against a gap of 0.35 eV without spin–orbit coupling.", "Within 0.3 eV of their top, the valence bands have maxima at a point near k = (0.5, 0.12, 0) (2 valleys). Here k is in the reciprocal axes of the conventional cell. Valleys with a barrier of under 15 meV between them count as one. Where two bands cross, the interpolation can make the crossing look like a valley.", "The sums count the calculated bands' states within 1.2 eV of the band edges, with BoltzTraP2's limit on the Fermi function's argument (fd._FD_XMAX) set to 60. For the second set, our script finds the mean squared velocity at each energy in bins of 0.005 meV, on up to eight randomly shifted k-meshes.", "BoltzTraP2 interpolated the bands from 3,042 k-points that symmetry leaves distinct, and misses further points near the edges by about 1 meV. The crystal's lattice planes lie up to 9.7 Å apart, so each k-point near a band edge was put on a line of 16 across the zone, at right angles to those planes. As a check, the sums were repeated with lines of half as many, and with a Fourier series that is smoother from one line to the next, each time with other random shifts. That changes the given tables of Seebeck coefficients and conductivities by 5% or less, with a coefficient's size taken as at least 86 μV/K and at most 500. Any that it changes by over 5%, or doesn't give, is null, as is an axis's coefficient wherever its conductivity is. So is any mass or power factor that rests on one, or itself changes by over 10%, or whose best doping isn't settled.", "The remaining notes are on the crystal's structure and ground state.", "In r²SCAN+rVV10, a gap as narrow as this crystal's is often half the real one, or less."]}, "run_times": {"this_property": ["r²SCAN single point, 2 runs (10 atoms): 8 s (36 k-points) and 15 s (120 k-points) on 4 vCPUs (AMD EPYC).", "r²SCAN single point with band energies (10 atoms, 80 k-points, bands at 142 k-points): 12 s on 16 vCPUs (AMD EPYC).", "r²SCAN single point with band energies, 2 runs (10 atoms, 80 k-points): 14 s (bands at 17 k-points) and 17 s (bands at 38 k-points) on 4 vCPUs (AMD EPYC).", "r²SCAN+SOC single point with band energies, 4 runs (10 atoms, 72 k-points): from 12 s (bands at 14 k-points) to 41 s (bands at 181 k-points) on 16 vCPUs (AMD EPYC), summing to 99 s.", "r²SCAN+SOC single point with band energies, 11 runs (10 atoms, 72 k-points): from 64 s to 14 min (both of those: bands at 243 k-points) on 16 vCPUs (Intel Xeon), summing to 36 min.", "BoltzTraP2, band interpolation and Boltzmann transport (10 atoms, 8 bands, 3,042 irreducible k-points): 2.0 min on 16 vCPUs (Intel Xeon).", "BoltzTraP2, band interpolation and Boltzmann transport, 2 runs (10 atoms, 8 bands): 42 s (1,526 irreducible k-points) and 70 s (3,042 irreducible k-points) on 4 vCPUs (AMD EPYC).", "BoltzTraP2, band interpolation and search for valleys (10 atoms, 8 bands, 374 irreducible k-points): 10 s on 4 vCPUs (AMD EPYC).", "Together these used 11 vCPU-hours."]}}